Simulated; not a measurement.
{"formula": "GdB12", "space_group": "Fm-3m", "property": "altermagnetism and spin splitting", "method": {"name": "r²SCAN", "program": "dft", "known_error": "Its classing of a given order agreed with a second analysis for all 137 antiferromagnets in our tests, so it is as sure as the calculated order and structure."}, "notes": ["In the calculated order, spins are opposed in half of the Gd–Gd pairs at 5.31 Å and in all at 7.51 Å. The real crystal's pattern can be another.", "The remaining notes are on the crystal's structure and ground state.", "r²SCAN can choose the wrong magnetic order in a metal."], "structure": {"cell": {"a": 7.509}, "sites": [["Gd", "4a", 0, 0, 0], ["B", "48i", 0.5, 0.1688, 0.1688]], "relaxed_in": "r²SCAN", "starting_structure": "a calculated one from the Materials Project"}, "values": {"is_altermagnet": false, "largest_spin_moment_within_a_sphere_μB": 6.96}, "ground_state": {"method": "r²SCAN", "program": "dft", "energy_above_hull_meV_per_atom": 14, "magnetic_order": "antiferromagnetic"}, "notes_on_the_results": {"notes": ["It isn't an altermagnet, since a translation takes one spin's atoms to the other's, which makes the two spins' bands the same at every k-point. None of the orders that were searched is one."]}}